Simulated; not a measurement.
{"material": "amorphous SiO₂/largely crystalline HfO₂ with an oxide layer of 75% Ga and 25% Ge", "family": "dipole layers between amorphous silica and largely crystalline hafnia", "design": {"dopant": "Ge", "codopant": "Ga", "share": 75}, "added_cations_1e14_per_cm2": {"Ga": 5.44, "Ge": 1.81}, "method": "Learned potentials made this structure. NEP89 quenched the two films, and PET-MAD relaxed them, and then, with every mass set to 25 u, melted the middle of the stack at 5000 K, held it at 3200 K for 4.5 ps, cooled it to 1400 K in 9 ps and then to 100 K, and relaxed it. r²SCAN at 500 eV (PAW, Γ point, dipole correction) then relaxed it for up to 12 steps, towards 0.12 eV/Å. Atoms tagged 0 stayed where the potentials put them, and those tagged 2 moved as one body. The undoped stacks' and crystalline oxides' values were calculated beforehand in the DFT code, with the same PAW files. A threshold shift is the vacuum step of a blank, which is the same stack with a layer of HfO₂, less this stack's.", "check_against_measurements": "This method missed its check: for six elements, differences between mean shifts were 0.32 V off, where 0.25 was allowed and predicting no change gives 0.44. That supports a large change's direction, and not its size. The other quantities are unchecked. No measured shift was compared for Ga. No measured shift was compared for Ge.", "limits": "There is no silicon channel, gate metal or fixed charge, and the layer was put at the interface by hand. The potentials have no explicit long-range electrostatics. PET-MAD's energies favour large dipoles more than r²SCAN's do, so it probably exaggerates differences between layers. The slab's free faces can set its gap. The melt's height is fixed by an assumed volume for each oxide, which the added thickness mostly repeats.", "note": "This is one small glass. Its step scatters from glass to glass by 0.6 to 1.2 V, depending on the layer, so only the mean of many is a prediction. A state's shares are as the DFT code divides it among the atoms, and another division would give other shares.", "zero_of_the_shifts": "The blank only adds HfO₂ to HfO₂, which should shift nothing, yet its vacuum step lies 0.26 ± 0.05 V from that of the stack with no layer, for an unknown cause. So the zero of these shifts is unsure by about that much, and those from the blank were mostly more negative than the measured ones.", "threshold_shift_of_all_cells_V": {"mean": 0.175, "standard_error": 0.072, "cells": 128, "mean_from_the_stack_with_no_layer": 0.44}, "r2SCAN": {"vacuum_step_hafnia_less_silica_eV": -1.76, "slab_gap_eV": 4.069, "highest_filled_state_shares": {"O": 0.95, "Si": 0.0, "Hf": 0.01, "Ga": 0.04, "Ge": 0.0}, "lowest_empty_state_shares": {"O": 0.58, "Si": 0.03, "Hf": 0.15, "Ga": 0.09, "Ge": 0.15}, "threshold_shift_V": 0.792, "largest_force_left_eV_per_angstrom": 0.097, "dopants": {"Ga": {"effective_coordination_number": 4.07, "oxygen_bond_angstrom": 1.874, "share_of_its_oxygens_on_Si": 0.36, "share_of_its_oxygens_on_Hf": 0.59}, "Ge": {"effective_coordination_number": 3.97, "oxygen_bond_angstrom": 1.782, "share_of_its_oxygens_on_Si": 0.25, "share_of_its_oxygens_on_Hf": 0.62}}, "Si_O_Si_bridges": 43, "oxygens_on_one_Si": 10, "O_O_bonds": 0}, "structure_from_the_learned_potentials": {"cell_angstrom": [10.5, 10.5, 29.0], "elements": "O O O Si O O Si O O Si Si Si O O Si Si O Si O Si O Si Si Si O O Si O Si O O O Si Si O O Si O O Si O O Si O O O O O O O O O O Si O Si Si O O Si O O O O O O O O Si O O O O Hf Hf O O O O O O O O Hf Hf O O Hf O O O Hf O O O O Hf Hf O O O O Hf O Hf O O O Hf O Hf Hf O O O O O Hf Hf Hf O O O Hf Hf O O Hf O Hf O O O Hf O Hf O O O O Hf O Hf O Ga Ga Ga O O Ga O O O Ge O Ge O O O Ga Ga O O O O", "tags": "011011110011110001000010000011011101011110111101000011001110011110001010212112212221211212111111112222111222212212111221122122111222221121122211111111111111111111111", "positions_angstrom": [[9.99, 1.163, 5.559], [6.591, 0.915, 11.216], [1.878, 7.63, 17.966], [6.334, 0.602, 7.348], [10.348, 8.354, 9.516], [6.971, 4.684, 12.528], [8.121, 3.729, 11.916], [10.283, 8.692, 12.187], [8.33, 4.993, 8.051], [7.31, 4.896, 9.315], [0.412, 1.727, 9.401], [4.624, 8.857, 10.034], [8.455, 9.535, 10.838], [0.008, 2.847, 10.47], [10.016, 8.405, 7.939], [2.273, 7.023, 7.169], [2.165, 5.665, 6.27], [6.671, 6.16, 11.91], [5.89, 4.426, 8.635], [10.462, 2.546, 6.348], [2.137, 4.033, 8.34], [7.879, 7.685, 6.125], [2.07, 2.234, 13.193], [8.198, 4.75, 6.434], [9.816, 9.944, 7.438], [5.176, 10.099, 6.796], [4.969, 8.501, 7.018], [7.59, 0.715, 6.33], [6.808, 1.29, 12.775], [6.979, 6.146, 10.289], [8.616, 7.689, 7.563], [5.587, 2.077, 13.422], [0.398, 4.072, 11.412], [10.1, 9.482, 10.674], [2.608, 6.528, 8.694], [7.856, 3.702, 10.3], [9.007, 10.452, 6.113], [1.469, 3.589, 12.522], [3.424, 5.206, 10.699], [7.079, 10.15, 10.324], [2.919, 1.411, 12.057], [3.49, 7.952, 6.574], [3.639, 6.525, 11.662], [7.634, 7.236, 12.583], [10.153, 0.436, 9.944], [1.575, 9.768, 11.192], [8.546, 9.016, 5.362], [9.54, 4.51, 12.172], [6.987, 0.029, 8.713], [0.841, 7.789, 7.218], [8.214, 6.169, 5.591], [1.482, 3.083, 5.987], [3.636, 7.871, 10.779], [6.704, 9.22, 14.712], [6.249, 7.796, 6.28], [5.566, 3.624, 7.236], [2.289, 5.19, 9.518], [5.115, 6.386, 12.314], [1.992, 1.386, 9.559], [2.477, 4.132, 6.755], [10.492, 2.224, 7.93], [8.106, 2.302, 12.686], [6.044, 8.975, 10.756], [3.928, 10.322, 10.074], [2.967, 2.799, 14.472], [5.664, 2.043, 7.548], [4.088, 3.887, 6.608], [4.992, 8.235, 8.607], [2.61, 0.472, 10.75], [6.736, 4.058, 6.187], [0.926, 5.232, 10.411], [9.41, 3.754, 6.004], [3.572, 0.47, 21.625], [1.439, 2.202, 18.0], [2.16, 5.727, 22.11], [2.34, 2.31, 19.934], [7.385, 7.457, 18.197], [8.781, 2.228, 23.589], [8.782, 9.224, 23.59], [4.689, 7.84, 17.462], [1.045, 0.477, 21.824], [6.296, 3.978, 21.825], [0.723, 9.228, 23.636], [9.378, 3.879, 16.293], [10.076, 0.476, 23.216], [7.998, 4.453, 17.763], [2.615, 5.731, 19.966], [2.161, 9.226, 22.11], [8.085, 8.238, 14.952], [8.782, 5.728, 23.592], [7.375, 0.46, 18.142], [9.024, 4.122, 19.541], [8.156, 2.265, 20.0], [4.915, 5.565, 18.858], [7.563, 5.636, 19.987], [5.47, 2.2, 16.371], [1.182, 9.541, 18.328], [4.703, 6.824, 15.689], [8.824, 7.471, 21.632], [3.531, 9.224, 23.583], [8.824, 0.472, 21.633], [0.722, 2.228, 23.637], [3.91, 0.708, 19.626], [2.374, 9.148, 19.982], [0.877, 7.034, 16.071], [6.297, 0.479, 21.824], [3.571, 3.974, 21.626], [1.043, 3.977, 21.822], [4.824, 7.477, 23.211], [10.314, 3.408, 18.114], [7.412, 9.228, 22.117], [2.159, 2.228, 22.109], [4.876, 9.439, 19.45], [5.97, 2.227, 23.638], [8.684, 5.32, 15.084], [4.447, 4.72, 15.285], [2.232, 9.468, 14.198], [4.824, 0.476, 23.21], [10.076, 3.976, 23.216], [3.443, 7.44, 19.262], [10.025, 8.999, 19.316], [1.046, 7.476, 21.823], [6.297, 7.478, 21.826], [3.743, 4.008, 19.439], [4.824, 3.976, 23.21], [5.971, 5.726, 23.638], [9.557, 6.925, 17.094], [6.336, 9.148, 18.187], [10.142, 5.77, 19.681], [7.411, 2.228, 22.116], [3.529, 2.225, 23.58], [3.531, 5.728, 23.581], [0.724, 5.726, 23.636], [10.076, 7.476, 23.215], [6.508, 9.939, 16.162], [8.993, 7.319, 19.525], [3.573, 7.472, 21.625], [4.922, 2.363, 19.476], [8.523, 2.182, 15.922], [8.821, 3.975, 21.633], [7.411, 5.728, 22.118], [5.971, 9.229, 23.637], [8.808, 0.408, 19.551], [7.579, 9.233, 19.993], [6.624, 5.666, 18.258], [9.191, 7.661, 13.27], [4.885, 2.941, 14.837], [1.221, 1.469, 16.198], [2.817, 3.71, 17.601], [2.622, 4.418, 15.779], [2.75, 6.451, 15.73], [2.468, 6.885, 12.715], [5.452, 8.23, 14.508], [8.183, 6.718, 15.976], [7.088, 10.379, 13.641], [1.239, 0.116, 15.078], [6.529, 6.158, 16.317], [0.87, 1.23, 13.703], [2.693, 0.458, 18.073], [7.023, 1.357, 16.529], [1.626, 8.526, 12.728], [0.787, 4.803, 15.895], [0.098, 0.819, 18.748], [0.124, 7.312, 14.3], [0.681, 9.337, 16.291]]}, "structure_after_r2SCAN": {"cell_angstrom": [10.5, 10.5, 29.0], "elements": "O O O Si O O Si O O Si Si Si O O Si Si O Si O Si O Si Si Si O O Si O Si O O O Si Si O O Si O O Si O O Si O O O O O O O O O O Si O Si Si O O Si O O O O O O O O Si O O O O Hf Hf O O O O O O O O Hf Hf O O Hf O O O Hf O O O O Hf Hf O O O O Hf O Hf O O O Hf O Hf Hf O O O O O Hf Hf Hf O O O Hf Hf O O Hf O Hf O O O Hf O Hf O O O O Hf O Hf O Ga Ga Ga O O Ga O O O Ge O Ge O O O Ga Ga O O O O", "tags": "011011110011110001000010000011011101011110111101000011001110011110001010212112212221211212111111112222111222212212111221122122111222221121122211111111111111111111111", "positions_angstrom": [[9.99, 1.163, 5.559], [6.633, 0.98, 11.146], [1.952, 7.776, 17.805], [6.334, 0.602, 7.348], [10.356, 8.369, 9.512], [6.994, 4.718, 12.511], [8.157, 3.781, 11.898], [10.321, 8.783, 12.151], [8.33, 4.993, 8.051], [7.31, 4.896, 9.315], [0.432, 1.748, 9.393], [4.641, 8.885, 10.02], [8.451, 9.539, 10.808], [0.055, 2.875, 10.463], [10.016, 8.405, 7.939], [2.273, 7.023, 7.169], [2.165, 5.665, 6.27], [6.684, 6.191, 11.89], [5.89, 4.426, 8.635], [10.462, 2.546, 6.348], [2.137, 4.033, 8.34], [7.879, 7.685, 6.125], [2.13, 2.288, 13.101], [8.198, 4.75, 6.434], [9.816, 9.944, 7.438], [5.176, 10.099, 6.796], [4.969, 8.501, 7.018], [7.59, 0.715, 6.33], [6.862, 1.354, 12.697], [6.977, 6.158, 10.272], [8.616, 7.689, 7.563], [5.634, 2.12, 13.343], [0.422, 4.116, 11.39], [10.086, 9.513, 10.642], [2.608, 6.528, 8.694], [7.881, 3.72, 10.291], [9.007, 10.452, 6.113], [1.511, 3.658, 12.487], [3.442, 5.217, 10.685], [7.08, 10.171, 10.31], [2.988, 1.495, 11.957], [3.49, 7.952, 6.574], [3.654, 6.544, 11.635], [7.657, 7.267, 12.545], [10.16, 0.476, 9.962], [1.662, 9.802, 11.147], [8.546, 9.016, 5.362], [9.569, 4.565, 12.146], [6.987, 0.029, 8.713], [0.841, 7.789, 7.218], [8.214, 6.169, 5.591], [1.482, 3.083, 5.987], [3.655, 7.902, 10.771], [6.751, 9.314, 14.591], [6.249, 7.796, 6.28], [5.566, 3.624, 7.236], [2.301, 5.193, 9.509], [5.128, 6.41, 12.303], [2.007, 1.391, 9.495], [2.477, 4.132, 6.755], [10.492, 2.224, 7.93], [8.166, 2.348, 12.642], [6.043, 9.01, 10.773], [3.981, 10.362, 10.005], [3.022, 2.845, 14.38], [5.664, 2.043, 7.548], [4.088, 3.887, 6.608], [4.992, 8.235, 8.607], [2.666, 0.511, 10.688], [6.736, 4.058, 6.187], [0.934, 5.274, 10.385], [9.41, 3.754, 6.004], [3.679, 0.612, 21.439], [1.513, 2.335, 17.819], [2.266, 5.869, 21.924], [2.427, 2.447, 19.752], [7.455, 7.578, 17.995], [8.887, 2.37, 23.403], [8.889, 9.366, 23.405], [4.755, 7.939, 17.297], [1.151, 0.619, 21.638], [6.402, 4.12, 21.639], [0.829, 9.37, 23.45], [9.444, 3.986, 16.106], [10.183, 0.618, 23.031], [8.07, 4.572, 17.582], [2.705, 5.875, 19.788], [2.267, 9.368, 21.924], [8.131, 8.351, 14.865], [8.888, 5.87, 23.406], [7.527, 0.56, 17.932], [9.097, 4.239, 19.352], [8.221, 2.392, 19.824], [4.996, 5.681, 18.688], [7.645, 5.771, 19.8], [5.553, 2.321, 16.263], [1.262, 9.69, 18.167], [4.762, 6.914, 15.522], [8.93, 7.613, 21.446], [3.637, 9.366, 23.397], [8.931, 0.614, 21.448], [0.828, 2.37, 23.452], [3.991, 0.854, 19.433], [2.471, 9.301, 19.801], [0.948, 7.134, 15.957], [6.403, 0.621, 21.638], [3.678, 4.116, 21.441], [1.15, 4.119, 21.636], [4.93, 7.619, 23.026], [10.362, 3.506, 17.931], [7.519, 9.37, 21.931], [2.265, 2.37, 21.923], [4.97, 9.6, 19.258], [6.076, 2.369, 23.452], [8.727, 5.446, 14.937], [4.502, 4.81, 15.114], [2.285, 9.5, 14.136], [4.93, 0.618, 23.024], [10.183, 4.118, 23.03], [3.523, 7.578, 19.069], [10.1, 9.129, 19.126], [1.152, 7.618, 21.638], [6.404, 7.62, 21.64], [3.813, 4.142, 19.257], [4.93, 4.118, 23.025], [6.077, 5.868, 23.453], [9.624, 7.007, 16.974], [6.428, 9.278, 18.014], [10.217, 5.883, 19.516], [7.517, 2.37, 21.93], [3.636, 2.367, 23.394], [3.637, 5.87, 23.395], [0.83, 5.868, 23.45], [10.183, 7.618, 23.03], [6.509, 10.066, 16.014], [9.09, 7.437, 19.323], [3.68, 7.614, 21.439], [5.003, 2.503, 19.3], [8.588, 2.294, 15.715], [8.928, 4.117, 21.448], [7.518, 5.87, 21.932], [6.077, 9.371, 23.452], [8.905, 0.534, 19.372], [7.666, 9.361, 19.808], [6.695, 5.78, 18.083], [9.22, 7.725, 13.191], [4.931, 3.024, 14.728], [1.215, 1.55, 16.056], [2.884, 3.843, 17.428], [2.679, 4.532, 15.602], [2.815, 6.535, 15.629], [2.475, 6.911, 12.676], [5.502, 8.336, 14.362], [8.232, 6.824, 15.866], [7.181, 10.448, 13.526], [1.272, 0.178, 14.958], [6.57, 6.243, 16.155], [0.93, 1.264, 13.565], [2.779, 0.601, 17.875], [7.106, 1.473, 16.353], [1.69, 8.583, 12.642], [0.843, 4.892, 15.734], [0.219, 0.963, 18.654], [0.15, 7.383, 14.218], [0.668, 9.44, 16.163]]}, "run_times": ["melt and quench of 2 cells with the learned potential PET-MAD, 64 runs (165 atoms): 2,608 to 5,691 s each on 4 vCPUs (AMD EPYC, Intel Xeon).", "r²SCAN relaxation, 128 runs (165 atoms): 103 to 816 s each on 16 vCPUs (AMD EPYC, Intel Xeon).", "HSE06 single point, 4 runs (165 atoms): 396 to 759 s each on 16 vCPUs (AMD EPYC)."]}